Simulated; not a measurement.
{"formula": "CoNi5", "space_group": "P4/mmm", "property": "Bader charges", "method": {"name": "r²SCAN, with Bader's analysis of the density", "program": "our DFT code", "known_error": "In our tests on over 100 crystals, our DFT code's and VASP's mean charges of an element differed by 0.01 e in the median, and by about 0.3 e at most, in perchlorates, where our DFT code's match a calculation with all the electrons."}, "notes": ["Sites are numbered by element in the order of the structure's list, and are given only where an element's atoms differ by 0.05 e or more.", "A Bader charge is not an oxidation state: in a salt it's usually smaller, and in an alloy it also counts how the atoms share the space.", "Our own script averages the atoms' charges, and gives any maximum of the density on a bond between two like atoms of a non-metal or metalloid to those atoms.", "Electrons between the atoms, as in an electride, count as an atom's unless the density has a maximum there.", "The remaining notes are on the crystal's structure and ground state.", "r²SCAN puts the magnetic metals Cr, Fe and Co too low in energy beside many of their compounds, so one that has been made can seem unstable, most of all where that element is among its competing phases.", "r²SCAN can give a metal moments that are too large, or that the real one lacks, and can choose the wrong order."], "values": {"mean_charges_e": {"Co": 0.16, "Ni": -0.03}, "charges_of_unlike_sites_e": {"Ni1": 0.01, "Ni2": -0.01, "Ni3": -0.08}, "mean_basin_volumes_Å3": {"Co": 10.4, "Ni": 10.6}}, "structure": {"cell": {"a": 2.45, "c": 10.532}, "sites": [["Co", "1a", 0, 0, 0], ["Ni", "1d", 0.5, 0.5, 0.5], ["Ni", "2g", 0, 0, 0.3349], ["Ni", "2h", 0.5, 0.5, 0.1672]], "relaxed_in": "r²SCAN", "starting_structure": "a calculated one from the Alexandria database"}, "ground_state": {"method": "r²SCAN", "program": "our DFT code", "energy_above_hull_meV_per_atom": 7, "magnetic_order": "ferromagnetic"}, "run_times": {"this_property": ["Our DFT code, r²SCAN single point with Bader charges (6 atoms, 1,568 k-points, spin-polarised): 30 s on 4 vCPUs (AMD EPYC)."]}}